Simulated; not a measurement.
{"formula": "CrSiSe2F", "space_group": "P4/mmm", "property": "magnetic moments under pressure", "method": {"name": "r²SCAN, from cells of slightly less and more volume with the shape and atoms relaxed, at 0 K", "program": "dft", "known_error": "In our tests of r²SCAN on three strongly magnetic metals, the net moment's fall with pressure was within 12% of the measured one in two of them, but three times too small in YFe₂, and in 29 crystals whose d ln m/d ln V was 1 or more, another meta-GGA found no magnetic order in half, and typically differed by a factor of two in the rest."}, "notes": ["The remaining notes are on the crystal's structure and ground state.", "Without a U, r²SCAN can turn an insulating sulfide or selenide with moments into a metal, as r²SCAN did GaV₄S₈ in our tests, though most such metals had no gap in HSE06 either.", "r²SCAN can give a metal moments that are too large, or that the real one lacks, and can choose the wrong order."], "caution": "The crystal's structure or ground state is in some doubt; see the notes after the results.", "values": {"log_moment_slope_with_log_volume": 0.18, "hydrostatic_bulk_modulus_GPa": 76.6}, "structure": {"cell": {"a": 4.885, "c": 3.685}, "sites": [["Cr", "1a", 0, 0, 0], ["Si", "1d", 0.5, 0.5, 0.5], ["Se", "2e", 0, 0.5, 0.5], ["F", "1c", 0.5, 0.5, 0]], "relaxed_in": "r²SCAN", "starting_structure": "a calculated one from the Alexandria database"}, "ground_state": {"method": "r²SCAN", "program": "dft", "energy_above_hull_meV_per_atom": 692, "magnetic_order": "antiferromagnetic", "kind_of_order_is_decided_in_this_method": false}, "notes_on_the_results": {"notes": ["With 2% less and more volume (steps of 0.02 in ln V), and the shape and atoms relaxed, in the same magnetic order, the pressure changes by +1.60 and −1.46 GPa, which is a bulk modulus of 76.6 GPa. Each 1% of volume changes a by 0.33% and c by 0.34%.", "The integral of the spin density's size, which is 0.93 μB per atom, changes by −0.36% when squeezed and by +0.37% when stretched, so d ln m/d ln V is 0.18.", "The remaining notes are on the crystal's structure and ground state.", "The magnetic order is undecided, since the lowest states are too close to rank with confidence."]}, "run_times": {"this_property": ["r²SCAN relaxation in a fixed cell, 5 runs (10 atoms, 8×8×8 k-mesh, spin-polarised, 1 step): 7 to 21 s each on 16 vCPUs, summing to 64 s."]}}